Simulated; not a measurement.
{"formula": "Ni2PtCu2Zn2", "space_group": "C2/m", "property": "orbital make-up of the electronic states", "method": {"name": "r²SCAN, with Löwdin's projections of the states", "program": "our DFT code", "known_error": "In our tests on 61 crystals, our DFT code and VASP agreed within 0.05 eV on a centre and 1 point on a share nine times in ten, but another choice of orbitals often changes a share by 10 to 60% of itself, and typically moves a centre by 0.1 eV, or by 0.3 for an early metal's d and 0.7 for a metal's p."}, "notes": ["Our DFT code projects the states on free atoms' orbitals, made orthogonal by Löwdin's method, and our own script averages over energy, so counts and shares are approximate.", "A shell's centre is the mean energy of the middle 80% of its filled states, over all its element's atoms, and its marks are the means around their 10% and 90% points. Its count includes its share of the bonds, so a formally empty shell has one too.", "In our tests against measurement (in arXiv:1505.05245 and arXiv:2007.11150), r²SCAN put the d states of Zn and Cd 1.6 to 3.2 eV too high.", "Energies are from the Fermi level, and states are counted down to −12 eV, or −17 for Zn 3d. A shell may have gaps between its marks, so its centre is a mean and needn't be a level. Weight in a distant band can pull a mark far out, and the centre too.", "Densities of states are of both spins, and are converged to about 5%, except beside narrow peaks and in dips. Those at the Fermi level are averaged over about 0.1 eV, so beside a steep edge they take in its tail.", "The rest of the states lies in shells that aren't named, such as most elements' outer s, or in no orbital, as between the atoms. Most metals' empty p shells aren't projected on, so their neighbours' counts and shares take in part of that weight.", "These states are calculated without spin–orbit coupling, which would split Pt 5d."], "structure": {"cell": {"a": 8.087, "b": 3.697, "c": 5.787, "beta": 98.29}, "sites": [["Ni", "4i", 0.2827, 0, 0.8482], ["Pt", "2a", 0, 0, 0], ["Cu", "4i", 0.1448, 0, 0.4326], ["Zn", "4i", 0.4222, 0, 0.2796]], "relaxed_in": "r²SCAN", "starting_structure": "a calculated one from the Alexandria database"}, "values": {"filled_shells": {"Ni 3d": {"electrons_per_atom": 9.0, "centre_eV": -1.53, "lower_mark_eV": -3.7, "upper_mark_eV": -0.5}, "Pt 5d": {"electrons_per_atom": 9.2, "centre_eV": -3.73, "lower_mark_eV": -5.9, "upper_mark_eV": -1.0}, "Cu 3d": {"electrons_per_atom": 9.8, "centre_eV": -3.15, "lower_mark_eV": -4.4, "upper_mark_eV": -1.9}, "Zn 3d": {"electrons_per_atom": 10.0, "centre_eV": -7.6, "lower_mark_eV": -7.9, "upper_mark_eV": -6.8}}, "states_at_the_fermi_level_per_eV_per_atom": 0.57, "mean_states_per_eV_per_atom_in_ranges_from_the_fermi_level": {"−1.5 to 0 eV": 1.35, "−0.3 to 0 eV": 0.63, "0 to 0.3 eV": 0.49, "0 to 1.5 eV": 0.36}, "shares_at_the_fermi_level_percent": {"Ni 3d": 52, "Pt 5d": 15, "Cu 3d": 5, "Zn 3d": 1, "the rest": 27}, "states_at_the_fermi_level_per_eV_per_atom_of_its_element": {"Ni 3d": 1.03, "Pt 5d": 0.6, "Cu 3d": 0.11, "Zn 3d": 0.011}}, "ground_state": {"method": "r²SCAN", "program": "our DFT code", "energy_above_hull_meV_per_atom": 88, "magnetic_order": "none"}, "notes_on_the_results": {"notes": ["Within 1.5 eV of the Fermi level the density of states, per eV and atom and averaged over about 0.1 eV, is highest (2.26) at −1.10 eV. It stays above half of that from −1.53 to −0.53 eV, which reaches beyond those 1.5 eV. Within 1.5 eV of the Fermi level it is lowest (0.27) at the upper end of that range."]}, "run_times": {"this_property": ["Our DFT code, r²SCAN single point with density of states (7 atoms, 726 k-points, 4,800-point k-mesh for the density of states): 25 s on 16 vCPUs (AMD EPYC)."]}}